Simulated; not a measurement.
{"formula": "KTiCl3", "space_group": "P1", "property": "surface energy and band edges", "of": {"face": "(0 1 -1)", "terminations": ["K1.5Cl3 (out of K2Cl3), with K at 0.14 Å beneath it as cut", "0.5 K (out of K2Cl3), with K3Cl3 at 1.99 Å beneath it as cut"]}, "method": {"name": "r²SCAN+U+rVV10 (U = 1.4 eV on Ti) on a slab", "program": "dft"}, "notes": ["The cut shares one plane's atoms unevenly between the two sides, and a face that ends in a whole plane can have very different values.", "The cut breaks 13.5 K–Cl (3.16 to 3.95 Å) bonds per nm², for the two new faces together.", "The slab's two sides differ, so its energy and stress are their means, and any pair of numbers is in the order of the terminations.", "With a U, the d or f electrons at a face may have several states, and no other was sought.", "The slab is bare and stoichiometric. A learned potential (PET-OMat) chose its cut.", "The remaining notes are on the crystal's structure and ground state.", "In our tests on five chlorides and bromides, the gap in r²SCAN with a U was up to 1.5 eV too narrow.", "r²SCAN+U+rVV10 can choose the wrong magnetic order, or give one to a crystal that really has none.", "With a U, an order of the d orbitals can distort a crystal far more than it really does."], "caution": "Some of these results are doubtful; see the notes after them.", "structure": {"cell": {"a": 6.321, "b": 11.806, "c": 11.939, "alpha": 60.59, "beta": 89.99, "gamma": 89.98}, "sites": [["K", "1a", 0, 0, 0], ["K", "1a", 0.0004, 0.3388, 0.3195], ["K", "1a", 0.0103, 0.6608, 0.6597], ["K", "1a", 0.4973, 0.3238, 0.6746], ["K", "1a", 0.4965, 0.6643, 0.9899], ["K", "1a", 0.5065, 0.0061, 0.3323], ["Ti", "1a", 0.1582, 0.3316, 0.9967], ["Ti", "1a", 0.3642, 0.9998, 0.6623], ["Ti", "1a", 0.3716, 0.6654, 0.3292], ["Ti", "1a", 0.6447, 0.3322, 0.9959], ["Ti", "1a", 0.8502, 0.9989, 0.6634], ["Ti", "1a", 0.8572, 0.6645, 0.3303], ["Cl", "1a", 0.1079, 0.0328, 0.484], ["Cl", "1a", 0.1077, 0.1441, 0.7], ["Cl", "1a", 0.1091, 0.8176, 0.8087], ["Cl", "1a", 0.1146, 0.6912, 0.1525], ["Cl", "1a", 0.1153, 0.8169, 0.3577], ["Cl", "1a", 0.1165, 0.4848, 0.4802], ["Cl", "1a", 0.3999, 0.506, 0.833], ["Cl", "1a", 0.4005, 0.1677, 0.9835], ["Cl", "1a", 0.4008, 0.3239, 0.1692], ["Cl", "1a", 0.6071, 0.9754, 0.8428], ["Cl", "1a", 0.608, 0.8439, 0.6343], ["Cl", "1a", 0.609, 0.1814, 0.5091], ["Cl", "1a", 0.6152, 0.5207, 0.2862], ["Cl", "1a", 0.6146, 0.6279, 0.5135], ["Cl", "1a", 0.6158, 0.8503, 0.1843], ["Cl", "1a", 0.8998, 0.1598, 0.1578], ["Cl", "1a", 0.9002, 0.4937, 0.0071], ["Cl", "1a", 0.9007, 0.3407, 0.8264]], "relaxed_in": "r²SCAN+U+rVV10 (U = 1.4 eV on Ti)", "starting_structure": "a calculated one from the Materials Project", "slab": {"atoms": 180, "thickness_A": 18.0, "surface_cell": {"a": 12.64, "b": 20.5, "gamma": 90.0}}}, "values": {"mean_surface_energy_J_per_m2": null, "ionisation_energy_eV": null, "electron_affinity_eV": null}, "ground_state": {"method": "r²SCAN+U+rVV10", "program": "dft", "energy_above_hull_meV_per_atom": 10, "magnetic_order": "antiferromagnetic", "kind_of_order_is_decided_in_this_method": false}, "notes_on_the_results": {"notes": ["As cut, the slab has an electric field inside, from a polar cut or from charge that passes between its sides, and it wasn't relaxed. Another termination of this face needn't have one. Such a field tilts a slab's levels, and makes its energy depend on its thickness. So its figures are unreliable, and none is given as a value.", "The remaining notes are on the crystal's structure and ground state.", "The crystal's relaxation began in space group P6_3 with 30 atoms in the primitive cell, and didn't keep that symmetry.", "Started from a learned potential's guess instead, DFT relaxes the crystal into another form, with space group P1 and 25.73 Å³ per atom, which is 6 meV per atom lower.", "The crystal lies 10 meV per atom above another structure of this formula, one from our own calculations in space group Pnma."], "on_the_method": {"known_error": "None applies, since it gives no value."}}, "run_times": {"this_property": ["The learned potential PET-OMat, first guess at the structure, which DFT may not use (60 atoms): 15 s on 4 vCPUs (AMD EPYC).", "The learned potential PET-OMat, screening and relaxations of candidate slabs, 6 runs: from 11 s (at most 96 atoms) to 8.7 min (at most 200 atoms, 12 faces) on 16 vCPUs (Intel Xeon), summing to 15 min.", "r²SCAN+U+rVV10 single point, 15 runs (spin-polarised): from 63 s (60 atoms, 10 k-points) to 19 min (180 atoms, 4 k-points, cell with vacuum) on 16 vCPUs (AMD EPYC), summing to 83 min.", "r²SCAN+U+rVV10 single point, 3 runs (spin-polarised): from 6.6 min (60 atoms, 165 k-points) to 3.6 h (180 atoms, 15 k-points, cell with vacuum) on 32 vCPUs, summing to 4.0 h.", "r²SCAN+U+rVV10 relaxation in a fixed cell, 4 runs (spin-polarised): from 2.4 min (60 atoms, 10 k-points, 5 steps) to 10 min (120 atoms, 2 k-points, cell with vacuum, 5 steps) on 16 vCPUs, summing to 20 min.", "r²SCAN+U+rVV10 relaxation in a fixed cell, 5 runs (spin-polarised, cell with vacuum): from 6.5 min (180 atoms, 2 k-points, 5 steps) to 21 min (120 atoms, 4 k-points, 10 steps) on 32 vCPUs, summing to 74 min.", "r²SCAN+U+rVV10 single point with band energies, 2 runs (spin-polarised): 54 s (60 atoms, 8 k-points, bands at 1 k-point) and 13 min (180 atoms, 2 k-points, bands at 10 k-points, cell with vacuum) on 16 vCPUs (AMD EPYC).", "HSE06 single point with band energies (60 atoms, 4 k-points, bands at 2 k-points, spin-polarised): 4.1 min on 32 vCPUs (AMD EPYC).", "HSE06 single point, with its SCF unconverged, 2 runs (120 atoms, 1 k-point, spin-polarised, cell with vacuum): 8.9 to 18 min each on 32 vCPUs.", "Together these used 220 vCPU-hours.", "These runs were for 6 cuts of its faces together."]}}